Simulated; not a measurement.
{"formula": "LiEu(SO4)2", "space_group": "P-4n2", "property": "orbital make-up of the electronic states", "method": {"name": "r²SCAN, with Löwdin's projections of the states", "program": "our DFT code", "known_error": "In our tests on 61 crystals, our DFT code and VASP agreed within 0.05 eV on a centre and 1 point on a share nine times in ten, but another choice of orbitals often changes a share by 10 to 60% of itself, and typically moves a centre by 0.1 eV, or by 0.3 for an early metal's d and 0.7 for a metal's p."}, "notes": ["Our DFT code projects the states on free atoms' orbitals, made orthogonal by Löwdin's method, and our own script averages over energy, so counts and shares are approximate.", "A shell's centre is the mean energy of the middle 80% of its filled states, over all its element's atoms, and its marks are the means around their 10% and 90% points. Its count includes its share of the bonds, so a formally empty shell has one too.", "What a shell has below the lowest energy that is counted, as in the 2s bands of N, O and F, is left out, so its count can be short.", "Energies are from the valence-band top, and states are counted down to −12 eV. A shell may have gaps between its marks, so its centre is a mean and needn't be a level. Weight in a distant band can pull a mark far out, and the centre too.", "The shares of the highest filled and the lowest empty state are means over any states that are degenerate with them. Those within 0.3 eV can differ, since a flatter band nearby can outweigh that state.", "The rest of the states lies in shells that aren't named, such as most elements' outer s, or in no orbital, as between the atoms. Most metals' empty p shells aren't projected on, so their neighbours' counts and shares take in part of that weight.", "The d shell of Eu is wide enough to take in part of the neighbours' states, so its weight in the filled states can be too high.", "These states are calculated without spin–orbit coupling, which would split Eu 4f.", "The remaining notes are on the crystal's structure and ground state.", "r²SCAN puts Eu's filled 4f levels too high, which narrows the gap of a compound of divalent Eu or closes it, and its volume can be 5% too small. It also binds trivalent Eu too weakly, by about 0.6 eV for each Eu atom beyond its usual error, in our test against measurement.", "Beside the open 4f shell of trivalent Ce, Eu or Yb, the gap in r²SCAN usually opens at the 4f levels, and was 4 to 8 times too narrow in our tests on five oxides.", "r²SCAN can choose the wrong magnetic order, or give one to a crystal that really has none."], "caution": "The crystal's structure or ground state is in some doubt; see the notes after the results.", "values": {"filled_shells": {"Eu 5d": {"electrons_per_atom": 1.1, "centre_eV": -3.96, "lower_mark_eV": -7.7, "upper_mark_eV": -0.9}, "Eu 4f": {"electrons_per_atom": 6.3, "centre_eV": -0.64, "lower_mark_eV": -1.4, "upper_mark_eV": -0.1}, "S 3p": {"electrons_per_atom": 1.2, "centre_eV": -6.03, "lower_mark_eV": -6.6, "upper_mark_eV": -4.4}, "O 2p": {"electrons_per_atom": 4.8, "centre_eV": -2.73, "lower_mark_eV": -6.5, "upper_mark_eV": -0.4}}, "shares_within_0.3_eV_of_the_valence_band_top_percent": {"Eu 4f": 54, "O 2p": 44, "the rest": 1}, "shares_within_0.3_eV_of_the_conduction_band_bottom_percent": {"Eu 4f": 76, "O 2p": 22, "the rest": 1}, "shares_of_the_highest_filled_state_percent": {"O 2p": 53, "Eu 4f": 46, "the rest": 1}, "shares_of_the_lowest_empty_state_percent": {"Eu 4f": 87, "O 2p": 11, "the rest": 1}, "other_spins_edge_below_the_valence_band_top_eV": 0.25, "other_spins_edge_above_the_conduction_band_bottom_eV": 4.06, "top_and_bottom_have_opposite_spins": false}, "structure": {"cell": {"a": 7.599, "c": 6.142}, "sites": [["Li", "2c", 0, 0.5, 0.25], ["Eu", "2d", 0, 0.5, 0.75], ["S", "4f", 0.2214, 0.2786, 0.25], ["O", "8i", 0.0949, 0.798, 0.678], ["O", "8i", 0.097, 0.3248, 0.0702]], "relaxed_in": "r²SCAN", "starting_structure": "a measured one from the Crystallography Open Database"}, "ground_state": {"method": "r²SCAN", "program": "our DFT code", "energy_above_hull_meV_per_atom": 128, "magnetic_order": "ferromagnetic", "kind_of_order_is_decided_in_this_method": false}, "notes_on_the_results": {"notes": ["The remaining notes are on the crystal's structure and ground state.", "Its volume ends 9% larger than in the measured structure from which it began, which is beyond the usual error.", "The crystal's relaxation began in space group Pnn2 with 24 atoms in the primitive cell, and ended within 0.03 Å of the higher symmetry of space group P-4n2.", "Its Eu has a moment of about 6 μB, which marks it as trivalent, or nearly so. The real trivalent ion has no moment in its ground state, since its orbital moment, which is left out here, cancels its spin. r²SCAN also puts its one empty majority-spin 4f level at or just above the Fermi level, which closes any real gap or makes it far too narrow.", "The magnetic order is undecided, since the lowest states are too close to rank with confidence.", "The gap depends on the order: in r²SCAN and on the same k-points, another state, with opposed spins and no net moment, has a gap that is 0.06 eV wider."]}, "run_times": {"this_property": ["Our DFT code, r²SCAN single point with density of states (24 atoms, 80 k-points, 576-point k-mesh for the density of states, spin-polarised): 3.0 min on 16 vCPUs (AMD EPYC)."]}}